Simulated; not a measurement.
{"formula": "LiTbSe2", "space_group": "R-3m", "property": "point defect", "of": {"defect": "Tb vacancy"}, "method": {"name": "r²SCAN supercell at one k-point, searched from several starting structures in PBEsol, corrected for its size, and set against HSE06's band edges", "program": "VASP 6.6.1, with our DFT code for the band edges and the permittivity, and pydefect 0.10.1 for the correction", "known_error": "This sort of defect wasn't checked systematically, but donors' levels deeper than 0.1 eV were 0.4 eV from measured ones on average, and anion vacancies' 0.6 eV, and localised holes were up to 0.8 eV too deep; formation energies were 0.5 eV off for Schottky and Frenkel pairs, nearly all in halides, and a like calculation of neutral oxygen vacancies was 0.8 eV off."}, "notes": ["Charges from +1 to −3 were calculated, in a supercell of 48 atoms whose images lie 10.7 Å apart. There, at one mean-value k-point, away from Γ, VASP relaxed 25 defect structures with PBEsol, and then, with r²SCAN, the best at each charge that the defect held. A relaxation stops, often at its first step in the second functional, once it is predicted to gain under 4 meV more in the first or 8 meV in the second, and that gain is counted. One that runs out of steps may have up to 50 meV left. The size correction (after Kumagai and Oba) uses a static permittivity of 17 to 21 by axis.", "Aligned by the mean electrostatic potential, HSE06's valence-band top lies 0.28 eV below r²SCAN's, and its conduction-band bottom 0.09 eV above r²SCAN's, whose gap is 1.94 eV with the supercell's settings. The 4f electrons of Tb are held in the core, so any band edge, level or trapping that they would bring is left out. Unless it is said below, a deep level stays put while those edges move, so its depth changes by that edge's shift.", "At a charge of −1 or above, the vacancy's holes can bond the anions around it in many ways. So further starting structures brought those anions together, or moved one towards the empty site. The most promising new structures, if any, were also relaxed in r²SCAN, and count where it finds them clearly lower. A still lower one isn't ruled out.", "Only the nearest neighbours are listed, so longer bonds may be left out.", "The remaining notes are on the crystal's structure and ground state.", "Tb is calculated as trivalent, with its 4f electrons held in the core, so their moment and levels are left out. Its PAW file is pslibrary's, regenerated with an added f projector that was set by agreement with VASP.", "The gap in r²SCAN is typically 20 to 30% too narrow, by our tests."], "caution": "Some of these results are doubtful; see the notes after them.", "structure": {"cell": {"a": 4.074, "c": 19.484}, "sites": [["Li", "3a", 0, 0, 0], ["Tb", "3b", 0, 0, 0.5], ["Se", "6c", 0, 0, 0.2507]], "relaxed_in": "r²SCAN", "starting_structure": "a calculated one from the Materials Project"}, "values": {"host_band_gap_eV": 2.31, "stable_charges": [1, -2, -3], "further_charges_may_be_stable": true, "transition_levels": [{"charges": "+1/-2", "above_valence_band_eV": 0.71, "below_conduction_band_eV": 1.59}, {"charges": "-2/-3", "above_valence_band_eV": 0.72, "below_conduction_band_eV": 1.58, "kind": "hole localised at the defect"}], "formation_energy_with_fermi_level_at_valence_band_top_eV": {"+1": 1.63, "0": 2.68, "-1": 3.07, "-2": 3.77, "-3": 4.49}, "formation_energy_with_fermi_level_in_mid_gap_eV": 1.03, "growth_for_these_energies": {"favours_the_defect": "most", "chemical_potentials_from_elements_at_0_K_eV": {"Tb": -5.7}, "in_equilibrium_with": ["elemental Se", "solid Li₂Se from the Materials Project"]}, "opposite_growth": {"chemical_potentials_from_elements_at_0_K_eV": {"Tb": -1.18}, "in_equilibrium_with": ["solid Li₂Se from the Materials Project", "solid Li₃Tb₅Se₈ from Alexandria"], "adds_to_formation_energy_eV": 4.52}, "unpaired_electrons_outside_4f_shells": {"+1": 0, "-2": 1, "-3": 0}, "capture_of_a_carrier": {"charge_before": 1, "captures": "electron", "zero_phonon_line_eV": 1.25, "relaxation_energy_eV": 1.19, "mean_phonon_energy_meV": 13, "huang_rhys_factor": 94.7, "classical_barrier_to_nonradiative_capture_eV": 0.0, "emission_peak_if_radiative_eV": null, "emission_width_at_300_K_eV": null}}, "ground_state": {"method": "r²SCAN", "program": "our DFT code", "energy_above_hull_meV_per_atom": 0, "magnetic_order_without_4f_moments": "none"}, "notes_on_the_results": {"notes": ["The level (+1/−2) takes more than one electron at once (negative U), and there the charge 0 lies 0.34 eV higher and −1 lies 0.02 eV higher. At the level (−2/−3) the hole is localised on a single Se (one with 3 Li and 2 Tb neighbours). Its energy is taken from the orbital that it empties, in the distorted cell with that orbital filled, since r²SCAN would spread it out, and moves with the valence-band top from r²SCAN to HSE06.", "At a charge of −3, its 6 nearest Se (at first 2.87 Å away) move about 0.1 Å outwards. At a charge of +1, one Se atom nearby moves 2.4 Å, into the empty site, and then has 2 Se at 2.45 Å. At a charge of −2 the defect has the localised hole. 52% of its orbital is on one Se, with 17% in all on two more Se nearby. The first Se's 3 bonds to Li, of 2.62 to 2.72 Å, lengthen by between 0.15 and 0.43 Å, and its 2 bonds to Tb, of 2.80 Å, lengthen by 0.09 Å. The Se moves 0.19 Å relative to those neighbours.", "At a charge of −1 it or the atoms near it can rearrange, but the best such structure that was found misses being stable by 0.02 eV where it comes nearest: its 6 nearest Se (at first 2.87 Å away) move by up to 0.2 Å outwards and 0.8 Å inwards, and two Se have formed a bond of 2.43 Å.", "At a charge of +1 the defect can capture an electron from the conduction-band bottom, which frees 1.25 eV. The atoms then move, by 7.0 amu^½ Å in mass-weighted distance, and give 1.19 eV to phonons, so the emission peaks at 0.07 eV. Of that relaxation, 0.19 eV is the correction for the cell's size, mostly for the ions' polarisation beyond it. The motion and its forces are only those within the cell. By the forces that set off that motion, the phonons' mean energy is 13 meV, and so the Huang–Rhys factor is 95. That makes the band 0.29 eV wide at half its height in the cold, and 0.59 eV at 300 K. The two states' parabolas cross 0.00 eV up, which is the classical barrier to capture without light. Any error in HSE06's gap passes into these energies. This capture is at the level (+1/0), 1.05 eV above the valence-band top and 1.25 eV below the conduction-band bottom. That isn't among the levels above, since the state at a charge of 0 misses being stable by 0.34 eV where it comes nearest. In that state, with one unpaired electron and 75% of the atoms' spin on two Se, one Se atom nearby moves 1.9 Å towards the site, and then has 1 Se at 2.37 Å. Stiff modes rule the phonons' mean energy, so the Huang–Rhys factor is a lower bound. By these energies so much of what the capture frees goes to phonons that it would hardly give light, so its peak and width are only for information. In our tests in GaN, this method's emission peaks were 0.15 to 0.9 eV too low.", "With the Fermi level at the conduction-band bottom, Li on Tb's site and a distant vacancy of Li together cost 0.6 eV less, so there this vacancy may turn into such a pair.", "With the Fermi level less than 0.81 eV below the conduction-band bottom its energy is below zero, so it would form until it had pushed the Fermi level back.", "The remaining notes are on the crystal's structure and ground state.", "Learned potentials relaxed some other structures of this formula and put them higher, and DFT didn't calculate them, so one may still be lower."]}, "run_times": {"this_property": ["Our DFT code, r²SCAN single point (4 atoms, 108 k-points): 7 s on 4 vCPUs (AMD EPYC).", "Our DFT code, HSE06 single point with band energies (4 atoms, 108 k-points, bands at 1 k-point): 25 s on 16 vCPUs (AMD EPYC).", "Our DFT code, r²SCAN single point with band energies (4 atoms, 196 k-points, bands at 4 k-points): 8 s on 4 vCPUs (AMD EPYC).", "Our DFT code, r²SCAN DFPT Γ-point phonons, permittivity and Born charges with their ground state (4 atoms, 108 k-points, 864-point k-mesh for the field's response in a reduced basis, 1,176-point k-mesh for the sum of the electric susceptibility): 3.1 min on 4 vCPUs (Intel Xeon 6975P-C).", "Our DFT code, r²SCAN DFPT Γ-point phonons with their ground state (4 atoms, 392 k-points): 1.7 min on 4 vCPUs (Intel Xeon 6975P-C).", "pydefect, finite-size charge corrections, 34 runs: 2 to 4 s each on 4 vCPUs, summing to 80 s.", "Its runs, timed or not, include those on the perfect crystal, and any on an element, but not those behind its hull of competing phases."]}}